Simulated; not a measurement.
{"formula": "Rb5Li6B11O22", "space_group": "C2", "property": "an insulator's quasiparticle gap, as photoemission measures it", "method": {"name": "G₀W₀, starting from the crystal as relaxed in r²SCAN", "program": "dft", "settings": {"start": "PBE"}, "as_run": ["G₀W₀ from PBE, by the DFT code, on the structure that r²SCAN relaxed in the DFT code, with the screening's full dependence on frequency and without spin–orbit coupling or phonons."], "by_quantity": ["band gap, least direct gap: G₀W₀ from PBE"], "in_general": "One step of many-body perturbation theory corrects a starting functional's band edges for screened exchange and correlation. Excitons, phonons and spin–orbit coupling, which usually lower absorption edges, are left out. Started from r²SCAN it averaged 0.1 eV above 24 simple solids' measured gaps, and started from HSE06 0.3, scattering by 0.2. From r²SCAN, shallow filled d levels left gaps too narrow, by 1.4 eV in CuCl and 0.5 in ZnO, probably partly because our basis is incomplete. The DFT code calculates the quasiparticle levels. Our own scripts extrapolate them in plane waves and k-points, interpolate the corrections onto the crystal's denser bands, and for heavy atoms may estimate spin–orbit coupling from its effect in r²SCAN.", "caveats": ["One step of GW depends on its start. From PBE it usually leaves gaps too narrow, most with shallow filled d levels, or where it more than doubles PBE's gap."]}, "notes": ["G₀W₀ from PBE, by the DFT code, on the structure that r²SCAN relaxed in the DFT code, with the screening's full dependence on frequency and without spin–orbit coupling or phonons."], "structure": {"cell": {"a": 11.636, "b": 7.111, "c": 13.756, "beta": 106.98}, "sites": [["Rb", "2a", 0, 0, 0], ["Rb", "4c", 0.1795, 0.145, 0.7873], ["Rb", "4c", 0.2019, 0.3383, 0.4112], ["Li", "4c", 0.0805, 0.5249, 0.5946], ["Li", "4c", 0.2084, 0.3115, 0.046], ["Li", "4c", 0.2254, 0.6758, 0.7678], ["B", "2b", 0, 0.1488, 0.5], ["B", "4c", 0.0053, 0.8547, 0.4093], ["B", "4c", 0.0127, 0.7161, 0.7654], ["B", "4c", 0.0485, 0.4173, 0.164], ["B", "4c", 0.1457, 0.5602, 0.9257], ["B", "4c", 0.1572, 0.9091, 0.3162], ["O", "2b", 0, 0.3376, 0.5], ["O", "2b", 0, 0.7477, 0.5], ["O", "4c", 0.0462, 0.0453, 0.5892], ["O", "4c", 0.0517, 0.5333, 0.2454], ["O", "4c", 0.0629, 0.4119, 0.9144], ["O", "4c", 0.0633, 0.75, 0.6813], ["O", "4c", 0.07, 0.8637, 0.2253], ["O", "4c", 0.1181, 0.7105, 0.8587], ["O", "4c", 0.1305, 0.8771, 0.4067], ["O", "4c", 0.1408, 0.3125, 0.1587], ["O", "4c", 0.2362, 0.4805, 0.6831], ["O", "4c", 0.2504, 0.0558, 0.0012]], "relaxed_in": "r²SCAN", "starting_structure": "a measured one from the Crystallography Open Database"}, "values": {"band_gap_by_G₀W₀_from_PBE_in_eV": 7.49, "least_direct_gap_by_G₀W₀_from_PBE_in_eV": 7.67, "excess_of_the_least_direct_gap_over_the_band_gap_by_G₀W₀_from_PBE_in_eV": 0.18}, "notes_on_the_results": {"notes": ["Band gap by G₀W₀: 7.49 eV, indirect, from a point near k = (0, 0.67, 0) to Γ. The least direct gap is 7.67 eV, at Γ. Here k is in the reciprocal axes of the conventional cell.", "In PBE, G₀W₀'s two edge states lie 4.51 eV apart. With bare exact exchange in place of PBE's exchange and correlation they would lie 14.2 eV apart, so screening takes back 6.7 eV. The quasiparticles' weights Z are 0.80 at the top and 0.88 at the bottom.", "Convergence: 15 k-points, with the screening and the empty bands cut off at 100 eV, give an unconverged 6.75 eV. Extrapolating the mesh, from 4 and 15 points, changes that by −0.01 eV. Extrapolating the basis, by runs with harder PAW files and cutoffs of up to 260 eV on a coarser mesh, and by a remainder that is fitted to higher cutoffs in small cells, changes it by +0.75 eV. The numerical error is about ±0.11 eV, mostly from the basis.", "Spin–orbit coupling changes r²SCAN's gap by under 0.02 eV."], "on_the_method": {"caveats": ["The numerical error is about ±0.11 eV, mostly from the basis."], "uncertainty_of_the_calculation": {"band gap": "0.11 eV"}}}, "run_times": {"this_calculation": ["G₀W₀@PBE quasiparticle energies with their ground state, 3 runs (44 atoms): from 1.7 min (2 k-points, 1,444 bands, 105 eV screening cutoff) to 15 min (2 k-points, 2,733 bands, 165 eV screening cutoff) on 16 vCPUs, summing to 19 min.", "G₀W₀@PBE quasiparticle energies with their ground state, 2 runs (44 atoms): 18 min (2 k-points, 5,295 bands, 260 eV screening cutoff) and 20 min (15 k-points, 1,350 bands, 100 eV screening cutoff) on 60 vCPUs (AMD EPYC).", "G₀W₀@PBE quasiparticle energies with their ground state (44 atoms, 2 k-points, 1,350 bands, 100 eV screening cutoff): 4.8 min on 4 vCPUs (Intel Xeon).", "r²SCAN single point with band energies, 2 runs (44 atoms, 24 k-points): 9 s (bands at 3 k-points) and 12 s (bands at 1 k-point) on 16 vCPUs (AMD EPYC).", "r²SCAN+SOC single point with band energies (44 atoms, 24 k-points, with a search for the band edges over many further k-points): 2.2 min on 16 vCPUs (Intel Xeon).", "Together these used 44 vCPU-hours."]}}